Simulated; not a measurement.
{"formula": "TlTaS3", "space_group": "Pnma", "property": "the band gap in LAK, TASK, mTASK or HLE17, semilocal stand-ins for a hybrid", "method": {"name": "a meta-GGA made for gaps, starting from the crystal as relaxed in r²SCAN", "program": "VASP 6.6.1", "settings": {"functional": "LAK"}, "run_in": "LAK", "in_general": "Each meta-GGA is self-consistent on the ground state's structure and magnetic order, without spin–orbit coupling. Against measured gaps, our mean signed errors for s–p semiconductors and for insulators over 4.5 eV were: TASK +0.1 and −0.5 eV, mTASK +0.4 and +0.5, LAK −0.2 and −2.4, HLE17 −0.3 and −1.7, and r²SCAN −0.6 and −2.5. All were low for oxides with empty d shells, and TASK averaged −0.7 in oxides and fluorides. VASP gives the levels, and our own scripts find the band edges. Any check in GPAW calls Libxc through a wrapper of our own for LAK and HLE17, and makes some of its PAW files afresh."}, "values": {"band_gap_in_LAK_in_eV": 0.92, "excess_of_the_least_direct_gap_over_the_band_gap_in_LAK_in_eV": 0.02}, "structure": {"cell": {"a": 9.34, "b": 3.519, "c": 14.456}, "sites": [["Tl", "4c", 0.0253, 0.25, 0.1726], ["Ta", "4c", 0.3389, 0.25, 0.9305], ["S", "4c", 0.2461, 0.25, 0.7875], ["S", "4c", 0.3082, 0.25, 0.5], ["S", "4c", 0.479, 0.25, 0.0982]], "relaxed_in": "r²SCAN", "starting_structure": "a measured one from the Crystallography Open Database"}, "notes_on_the_results": {"notes": ["Band gap in LAK, by VASP, on the structure that r²SCAN gave: 0.92 eV, indirect, from a point near k = (0.08, 0, 0) to a point near k = (0.29, 0, 0). At their nearest, the two edges' k-points lie 0.14 Å⁻¹ apart. The least direct gap is 0.94 eV, at a point near k = (0.17, 0, 0). Here k is in the reciprocal axes of the conventional cell.", "Band gap in r²SCAN itself, by our DFT code in the ground state: 0.72 eV, indirect, from a point near k = (0.08, 0, 0) to a point near k = (0.25, 0, 0)."]}, "run_times": {"this_calculation": ["VASP, LAK ground state and band-edge search (20 atoms, 48 k-points): 15 min on 16 vCPUs (AMD EPYC)."]}}